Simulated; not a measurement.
{"series": "The residual resistivity of Ta (bcc) with In on sites of Ta", "what_changes": "their number", "about": "These values are gathered from the members' own records, and the series may have further members that aren't given here. A pair of members is compared in the methods that have both. The methods disagree on it if two put it in opposite orders, each by more than any stated margin, and it's otherwise too close to tell if one is within that margin. Signs are counted likewise. A percentage is null where the mean size is within the margin. Agreement between methods doesn't show that they're right.", "quantities": [{"quantity": "the residual resistivity, in µΩ·cm", "methods_and_checks": ["The Kubo–Greenwood formula on plane-wave DFT in VASP, with our own extrapolation from an added scattering rate η to none, in three random supercells of about 200 sites, with their atoms at rest after relaxations by a learned potential and then PBEsol. The cells' scatter leaves a value unsure by several per cent or more, in all the methods alike, so close members' order is unsure. We didn't calculate whether a crystal would hold so much disorder. We compared about 680 of our results with about 3 defects for each 100 sites, in PBEsol, with the dilute limit by another method and program, which they needn't match exactly. In hosts with ample carriers, about 530 defects with no spin gave a median of 0.99 times that limit, with four fifths between 0.78 and 1.22 times, and all between 0.3 and 2.5. Another 70 weak scatterers, whose limit is under 5 µΩ·cm, gave 0.8 to 2.3 times, and 34 that were run with spin 0.2 to 1.9. In semimetals and other hosts with few carriers, 46 gave 0.1 to 3.3 times. That leaves out the cases that we call unresolved and ten whose guests lay in another place, and no larger amount was compared. The functionals share these errors, so their spread is no bound on them. This method narrowly passed its lab check on crystals. r²SCAN (or PBEsol, for three with moments) was off by a factor of 1.32 on average, where our limit for passing is 1.35, against the measured residual resistivities of 21 crystals with 2 to 26% of vacancies or solutes. It gave 0.6 to 1.3 times the measured value, but 3.5 times for one nitride whose perfect crystal is unstable. It put in the right order all ten pairs that differ only in amount, and whose measured values differ by over 20%. None had interstitials or exchanged atoms, and none was of NiAl, TiN, Ru, Mo, Rh or Ir."], "members": [{"member": "3.0 for each 100 of all its sites", "r²SCAN": 19.8, "PBEsol": 19.1, "LDA": 19.1}, {"member": "12.0 for each 100 of all its sites", "r²SCAN": 79.8, "PBEsol": 75.6, "LDA": 73.7}], "agreement": {"margin": 2.0, "all methods": {"on_each_member's_sign": {"agree": 2, "disagree": 0}, "on_each_pair's_order": {"agree": 1, "disagree": 0}}, "PBEsol against r²SCAN": {"on_each_member's_sign": {"agree": 2, "disagree": 0}, "on_each_pair's_order": {"agree": 1, "disagree": 0}, "mean_difference": -2.45, "mean_absolute_difference_as_percent_of_the_mean_size": 4.9, "mean_absolute_difference_in_changes_between_members_as_percent_of_their_mean_size": 5.8}, "LDA against r²SCAN": {"on_each_member's_sign": {"agree": 2, "disagree": 0}, "on_each_pair's_order": {"agree": 1, "disagree": 0}, "mean_difference": -3.4, "mean_absolute_difference_as_percent_of_the_mean_size": 6.8, "mean_absolute_difference_in_changes_between_members_as_percent_of_their_mean_size": 9.0}}}]}